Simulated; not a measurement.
{"formula": "C6H2ClN3O6", "space_group": "P2_1/c", "property": "electric field gradients and quadrupole couplings", "method": {"name": "r²SCAN+rVV10", "program": "dft", "known_error": "In our tests on 74 crystals, 83 quadrupole couplings of various elements lay typically 10% from the measured ones, and within 25% four times in five, though small ones can be far off."}, "notes": ["The gradients are for atoms at rest. Vzz is the tensor's principal value of largest size. A coupling is the size of eQVzz/h, for the isotope's tabulated quadrupole moment Q (Stone, IAEA, INDC(NDS)-0833, 2021). A site's number counts its element's sites in the structure's order.", "Our tests had no ²H, and no ¹⁴N in a molecule. Where water or a CH₃, NH₃ or NH₄ group turns, a measured coupling is an average, and can be far smaller.", "The remaining notes are on the crystal's structure and ground state.", "In a crystal of molecules, the gap in r²SCAN+rVV10 was typically 35 to 45% narrower than by G₀W₀ in our tests."], "caution": "Some of these results are doubtful; see the notes after them.", "values": {"sites": {"C1": {"Vzz_1e21_V_per_m2": 3.69, "asymmetry": 0.41}, "C2": {"Vzz_1e21_V_per_m2": 2.2, "asymmetry": 1.0}, "C3": {"Vzz_1e21_V_per_m2": -2.68, "asymmetry": 0.66}, "C4": {"Vzz_1e21_V_per_m2": -2.58, "asymmetry": 0.29}, "C5": {"Vzz_1e21_V_per_m2": 3.49, "asymmetry": 0.4}, "C6": {"Vzz_1e21_V_per_m2": 2.5, "asymmetry": 0.86}, "H1": {"Vzz_1e21_V_per_m2": 2.69, "asymmetry": 0.04, "isotope": "2H", "quadrupole_coupling_size_MHz": 0.186, "highest_NQR_line_MHz": 0.141}, "H2": {"Vzz_1e21_V_per_m2": 2.72, "asymmetry": 0.04, "isotope": "2H", "quadrupole_coupling_size_MHz": 0.188, "highest_NQR_line_MHz": 0.143}, "O1": {"Vzz_1e21_V_per_m2": -22.1, "asymmetry": 0.65, "isotope": "17O", "quadrupole_coupling_size_MHz": 13.7, "highest_NQR_line_MHz": 3.84}, "O2": {"Vzz_1e21_V_per_m2": -22.5, "asymmetry": 0.6, "isotope": "17O", "quadrupole_coupling_size_MHz": 13.9, "highest_NQR_line_MHz": 3.93}, "O3": {"Vzz_1e21_V_per_m2": -22.4, "asymmetry": 0.6, "isotope": "17O", "quadrupole_coupling_size_MHz": 13.9, "highest_NQR_line_MHz": 3.93}, "O4": {"Vzz_1e21_V_per_m2": -22.2, "asymmetry": 0.65, "isotope": "17O", "quadrupole_coupling_size_MHz": 13.8, "highest_NQR_line_MHz": 3.86}, "O5": {"Vzz_1e21_V_per_m2": -22.6, "asymmetry": 0.54, "isotope": "17O", "quadrupole_coupling_size_MHz": 14.0, "highest_NQR_line_MHz": 3.99}, "O6": {"Vzz_1e21_V_per_m2": -22.4, "asymmetry": 0.55, "isotope": "17O", "quadrupole_coupling_size_MHz": 13.9, "highest_NQR_line_MHz": 3.95}, "N1": {"Vzz_1e21_V_per_m2": -1.6, "asymmetry": 0.34, "isotope": "14N", "quadrupole_coupling_size_MHz": 0.792, "highest_NQR_line_MHz": 0.662}, "N2": {"Vzz_1e21_V_per_m2": -1.93, "asymmetry": 0.05, "isotope": "14N", "quadrupole_coupling_size_MHz": 0.954, "highest_NQR_line_MHz": 0.728}, "N3": {"Vzz_1e21_V_per_m2": -2.04, "asymmetry": 0.21, "isotope": "14N", "quadrupole_coupling_size_MHz": 1.01, "highest_NQR_line_MHz": 0.811}, "Cl": {"Vzz_1e21_V_per_m2": 38.8, "asymmetry": 0.21, "Vzz_axis": "towards a neighbouring C", "isotope": "35Cl", "quadrupole_coupling_size_MHz": 76.6, "highest_NQR_line_MHz": 38.6}}}, "structure": {"cell": {"a": 10.852, "b": 7.352, "c": 10.756, "beta": 99.1}, "sites": [["C", "4e", 0.1343, 0.0557, 0.4437], ["C", "4e", 0.1641, 0.6089, 0.8933], ["C", "4e", 0.2109, 0.1207, 0.5492], ["C", "4e", 0.2656, 0.7132, 0.9502], ["C", "4e", 0.3159, 0.028, 0.6057], ["C", "4e", 0.3396, 0.6377, 0.0551], ["H", "4e", 0.054, 0.1329, 0.3999], ["H", "4e", 0.377, 0.084, 0.6857], ["O", "4e", -0.0213, 0.6096, 0.756], ["O", "4e", 0.0829, 0.132, 0.0592], ["O", "4e", 0.1346, 0.7426, 0.2022], ["O", "4e", 0.2535, 0.149, 0.1944], ["O", "4e", 0.4395, 0.68, 0.714], ["O", "4e", 0.4578, 0.2347, 0.4336], ["N", "4e", 0.0864, 0.6647, 0.7753], ["N", "4e", 0.1801, 0.2067, 0.1046], ["N", "4e", 0.4493, 0.7399, 0.1169], ["Cl", "4e", 0.2986, 0.5719, 0.4066]], "relaxed_in": "r²SCAN+rVV10", "starting_structure": "a measured one from the Crystallography Open Database"}, "ground_state": {"method": "r²SCAN+rVV10", "program": "dft", "energy_above_hull_meV_per_atom": 740, "magnetic_order": "none"}, "notes_on_the_results": {"notes": ["By Löwdin's projections, Cl's p orbital along the axis of Vzz holds 1.22 electrons, and the two across it 1.91 each on average. These counts move charge from anions to cations, so they compare only between sites with like neighbours, and to about 0.03 electron. In our tests such counts followed large changes of a gradient, but not always those of about 10%.", "Where the asymmetry is near 1, Vzz's sign and axis say little.", "The remaining notes are on the crystal's structure and ground state.", "The crystal's relaxation moved far from the starting structure.", "Its volume ends 9% smaller and its cell's a ends 14% shorter than in the measured structure from which it began. The calculation leaves out thermal and zero-point expansion."]}, "run_times": {"this_property": ["r²SCAN+rVV10 single point with electric field gradients (72 atoms, 48 k-points): 43 s on 16 vCPUs (Intel Xeon).", "r²SCAN+rVV10 single point (72 atoms, 48 k-points): 1.7 min on 16 vCPUs (Intel Xeon).", "Together these used 38 vCPU-minutes."]}}